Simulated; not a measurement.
{"formula": "GeTe2", "space_group": "I-42d", "property": "band gap's change with temperature", "method": {"name": "the non-adiabatic theory of Allen, Heine and Cardona, with r²SCAN's electrons and harmonic phonons from displaced atoms in a supercell", "program": "VASP 6.6.1, with our DFT code for the Born charges, the electronic permittivity and the expansion's effect on the gap; UPET 0.3.1 for the learned potentials; phonopy 4.13.0 to test the phonons; and our own scripts for the force constants, the longest polar waves, Fröhlich's estimate and the expansion", "known_error": "In our tests on tetrahedral group IV, III–V and II–VI semiconductors, 12 slopes near 300 K were typically 12% off measurement, mostly too gentle, and 15 zero-point shifts 40% off (most against the values in Miglio et al., arXiv:2011.12765), mostly too large in size, but other crystals may err far more: in LiH the method missed nearly all of the gap's measured fall from 0 to 300 K."}, "notes": ["Each shift, and each change of the cell, is from the static crystal, whose atoms are at rest. A band edge's shift is positive upward in energy. The edges' wave vectors are the ground state's, and a real or warm crystal may order its valleys otherwise. Excitons, spin–orbit coupling and the phonons' anharmonicity are left out.", "The thermal expansion is by the quasi-harmonic approximation to first order, in the learned potential PET-OMAD, on a structure that the potential relaxed and DFT didn't. Its strains are put on the cell that is given, and DFT gives their effect on the gap.", "Such potentials' expansions are typically 10 to 20% off measurement, and sometimes far more, and they often err on which axis expands more.", "The phonons were calculated in one supercell, of 96 atoms and with one wave vector for its electrons, and interpolated to a mesh of 12×12×12, with a correction for longer polar waves.", "The interpolation has the atoms' dipoles but not their quadrupoles, which overstates the piezoelectric coupling to sound, and can steepen the gap's fall by a few hundredths of a meV/K.", "With Te, spin–orbit coupling can change an edge and its shift.", "The vibrations are calculated without rVV10, in the cell that was relaxed with it.", "Fröhlich's binding, αħω, is what the field of the polar phonons alone would give a carrier at its band edge, and is only for comparison. Its mass is the square of the mean of √m over directions and over the edge's bands, a polar phonon's energy from the edge.", "A band edge's k is in the reciprocal vectors of the cell that is given.", "The remaining notes are on the crystal's structure and ground state.", "With spin–orbit coupling a gap in r²SCAN+rVV10 is usually too narrow, so it needn't be nearer the real one than the gap without."], "caution": "Some of these results are doubtful; see the notes after them.", "structure": {"cell": {"a": 6.147, "c": 10.747}, "sites": [["Ge", "4a", 0, 0, 0], ["Te", "8d", 0.2611, 0.25, 0.125]], "relaxed_in": "r²SCAN+rVV10", "starting_structure": "a calculated one from the Alexandria database"}, "values": {"slope_at_300_K_meV_per_K": null, "zero_point_shift_meV": null, "shift_at_300_K_meV": null, "change_from_0_to_300_K_meV": null, "band_gap_at_300_K_in_r²SCAN+rVV10_eV": null, "by_vibrations_at_a_fixed_lattice": {"slope_at_300_K_meV_per_K": -0.28, "zero_point_shift_meV": -38, "shift_at_300_K_meV": -104}, "valence_edge_at_a_fixed_lattice": {"at": "Γ", "slope_at_300_K_meV_per_K": 0.15, "zero_point_shift_meV": 15, "shift_at_300_K_meV": 54}, "conduction_edge_at_a_fixed_lattice": {"at": "the zone-boundary point k = (0, 0, 1)", "slope_at_300_K_meV_per_K": -0.13, "zero_point_shift_meV": -23, "shift_at_300_K_meV": -50}, "frohlich_coupling": {"hole": 0.59, "electron": 0.6}, "frohlich_binding_meV": {"hole": 6, "electron": 6}, "frohlich_mass_m_e": {"hole": 0.34, "electron": 0.37}, "mean_electronic_permittivity": 10.9, "mean_static_permittivity": 14.9, "mean_polar_phonon_meV": 10, "mean_phonon_meV": 15, "rms_displacement_along_one_axis_pm": {"Ge": {"0 K": 4.6, "300 K": 13.0}, "Te": {"0 K": 4.7, "300 K": 14.8}}}, "ground_state": {"method": "r²SCAN+rVV10", "program": "our DFT code", "energy_above_hull_meV_per_atom": 25, "band_gap_eV": 0.4, "band_gap_with_spin_orbit_eV": 0.23, "magnetic_order": "none"}, "notes_on_the_results": {"notes": ["The expansion changes the volume by −0.26% at 0 K and −0.07% at 300 K, by which temperature it has changed a by −0.55% and c by +1.03%.", "That would move the gap by −21 meV at 0 K and −6 meV at 300 K, with a slope of +0.006 meV/K.", "A check by a second learned potential gave no usable result.", "With that expansion the gap's shifts at 0 and 300 K would be −59 and −109 meV, with a slope of −0.278 meV/K. Those totals are too unsure to be among the values, and the shifts at a fixed lattice aren't those of a real crystal.", "Halving that mesh moves the shifts at 0 and 300 K by 13 and 3 meV, and the slope by 0.04 meV/K.", "In VASP's runs for the vibrations, the gap between the wave vectors of the ground state's edges is 0.43 eV before any shift.", "The remaining notes are on the crystal's structure and ground state.", "In r²SCAN+rVV10, a gap as narrow as this crystal's is often half the real one, or less."]}, "run_times": {"this_property": ["Our DFT code, r²SCAN single point (6 atoms, 5×5×5 k-mesh): 8 s on 4 vCPUs (Intel Xeon).", "Our DFT code, r²SCAN DFPT permittivity and Born charges with their ground state (6 atoms, 5×5×5 k-mesh, further k-points of its own for the field's response): 25 s on 16 vCPUs (AMD EPYC).", "The learned potential PET-OMAD, relaxation, and quasi-harmonic phonons in supercells (6-atom unit cell): 47 s on 4 vCPUs (Intel Xeon).", "Our DFT code, r²SCAN+rVV10 single point, 4 runs (6 atoms, 200 k-points): 13 to 14 s each on 4 vCPUs (Intel Xeon), summing to 55 s.", "Our DFT code, r²SCAN+rVV10 single point with band energies, 4 runs (6 atoms, 5×5×5 k-mesh, bands at 37 k-points): 19 to 20 s each on 4 vCPUs (Intel Xeon), summing to 77 s.", "The learned potential PET-MAD, relaxation and elastic constants (6 atoms): 13 s on 4 vCPUs (Intel Xeon).", "The learned potential PET-OMat, relaxation and elastic constants (6 atoms): 8 s on 4 vCPUs (Intel Xeon)."]}}